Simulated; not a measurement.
{"formula": "BaCaMgSbP", "space_group": "Cmc2_1", "property": "electric field gradients and quadrupole couplings", "method": {"name": "r²SCAN+rVV10", "program": "dft", "known_error": "In our tests on 74 crystals, 83 quadrupole couplings of various elements lay typically 10% from the measured ones, and within 25% four times in five, though small ones can be far off."}, "notes": ["The gradients are for atoms at rest. Vzz is the tensor's principal value of largest size. A coupling is the size of eQVzz/h, for the isotope's tabulated quadrupole moment Q (Stone, IAEA, INDC(NDS)-0833, 2021).", "Spin–orbit coupling is left out, which can move the gradients at and beside Sb. In our tests it moved some heavy elements' by next to nothing, and Bi's in Bi₂Se₃ by over half.", "The remaining notes are on the crystal's structure and ground state.", "Without spin–orbit coupling, a narrow gap in r²SCAN+rVV10 of a compound of Sb, Te, Hg or Tl can be too wide as well as too narrow."], "caution": "Some of these results are doubtful; see the notes after them.", "values": {"sites": {"Ba": {"Vzz_1e21_V_per_m2": 9.23, "asymmetry": 0.72, "isotope": "137Ba", "quadrupole_coupling_size_MHz": 52.7, "highest_NQR_line_MHz": 28.5}, "Ca": {"Vzz_1e21_V_per_m2": -1.05, "asymmetry": 0.83, "isotope": "43Ca", "quadrupole_coupling_size_MHz": 1.03, "highest_NQR_line_MHz": 0.205}, "Mg": {"Vzz_1e21_V_per_m2": -1.14, "asymmetry": 0.49, "isotope": "25Mg", "quadrupole_coupling_size_MHz": 5.51, "highest_NQR_line_MHz": 1.58}, "Sb": {"Vzz_1e21_V_per_m2": -9.79, "asymmetry": 0.42, "Vzz_axis": "along a", "isotope": "121Sb", "quadrupole_coupling_size_MHz": 129, "highest_NQR_line_MHz": 37.3}, "P": {"Vzz_1e21_V_per_m2": -2.69, "asymmetry": 0.27}}}, "structure": {"cell": {"a": 4.514, "b": 17.364, "c": 7.668}, "sites": [["Ba", "4a", 0, 0.2166, 0], ["Ca", "4a", 0, 0.0333, 0.3654], ["Mg", "4a", 0, 0.4073, 0.1951], ["Sb", "4a", 0, 0.4344, 0.5741], ["P", "4a", 0, 0.1574, 0.6087]], "relaxed_in": "r²SCAN+rVV10", "starting_structure": "a calculated one from the Open Quantum Materials Database"}, "ground_state": {"method": "r²SCAN+rVV10", "program": "dft", "energy_above_hull_meV_per_atom": 21, "magnetic_order": "none"}, "notes_on_the_results": {"notes": ["By Löwdin's projections, Sb's p orbital along the axis of Vzz holds 1.47 electrons, and the two across it 1.45 each on average. These counts move charge from anions to cations, so they compare only between sites with like neighbours, and to about 0.03 electron. In our tests an imbalance of under 0.2 electron followed the gradient poorly.", "Where the asymmetry is near 1, Vzz's sign and axis say little."]}, "run_times": {"this_property": ["r²SCAN+rVV10 single point with electric field gradients (10 atoms, 160 k-points): 24 s on 4 vCPUs (AMD EPYC).", "r²SCAN+rVV10 single point (10 atoms, 160 k-points): 40 s on 4 vCPUs (AMD EPYC).", "Together these used 4.3 vCPU-minutes."]}}